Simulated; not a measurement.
{"formula": "USi2", "space_group": "I4_1/amd", "property": "relaxed structure and ground state", "method": {"name": "r²SCAN+D3", "program": "dft", "in_general": "The crystal is relaxed with density functional theory in a plane-wave PAW code, using r²SCAN+D3, with spin. That is r²SCAN, a meta-GGA functional, with the D3(BJ) correction for dispersion forces. DFT starts from a learned potential's guess (PET-MAD or PET-OMat) where that lies near the starting structure, and from the starting structure too where the guess goes far. A few collinear magnetic orders are tried wherever a moment survives, and the relaxation keeps the starting symmetry unless such an order lowers it. All this is at 0 K, for perfectly ordered crystals, without zero-point energy, spin–orbit coupling or a Hubbard U. D3 adds an attraction between pairs of atoms, whose strength goes by their elements and their numbers of neighbours. It is used with Becke–Johnson damping and without its three-body term. D4 has one, but its pair terms differ too, since they depend on charges and have other fitted numbers. In the binding between layers, chains or molecules, that difference outweighed the triples in about half of 38 crystals that we compared. For some elements the pairs' strength can change abruptly with the number of neighbours, which put steps of up to 75 meV per atom in the energies of their measured crystals as we scaled the cells. Such steps turned up with Cr, Mn, Fe, Co, Ni, Ge, Mo, Tc, Ru, Pd, In, Sn, W, Re, Tl and Pb, though seldom with some of them.", "caveats": ["The moments on uranium are the spins alone, without the orbital moment, which opposes the spin and is usually as large or larger. The real moments on uranium, and their order, may be quite different, and in many such metals they vanish.", "Spin–orbit coupling, which is left out, splits the 5f bands of uranium, and DFT can miss strong correlation in them, so the real states at the Fermi level may be quite different.", "In our tests, r²SCAN's volumes for metals with moments on uranium ran from 4% too small to 7% too large.", "Real samples usually lack some of their Si. This is the ideal structure, with none missing."]}, "notes": ["A partly filled 5f shell has several states in r²SCAN, and a calculation can end in one that is up to 0.1 eV per atom above the lowest, with another gap and another ranking of the magnetic orders. In our tests, r²SCAN's volumes for metals with moments on uranium ran from 4% too small to 7% too large.", "The moments on uranium are the spins alone, without the orbital moment, which opposes the spin and is usually as large or larger. The real moments on uranium, and their order, may be quite different, and in many such metals they vanish.", "Uranium has no stable isotope, so this crystal is radioactive."], "caution": "Some of these results are doubtful; see the notes after them.", "values": {"volume_Å3_per_atom": 18.36, "density_g_per_cm3": 8.87, "formation_energy_eV_per_atom": -0.417, "band_gap_eV": 0.0, "magnetic_order": "ferromagnetic", "net_spin_moment_μB_per_formula_unit": 2.39, "largest_atomic_spin_moment_μB": 2.09}, "structure": {"origin_choice": 2, "cell": {"a": 3.921, "c": 14.327}, "sites": [["U", "4a", 0, 0.75, 0.125], ["Si", "8e", 0, 0.25, 0.293]], "relaxed_in": "r²SCAN+D3", "starting_structure": "a calculated one from the Materials Project", "before_relaxation": {"left_out_as_compressed": true, "compared_with": "the relaxed cell, which is over 3% larger"}}, "notes_on_the_results": {"notes": ["Relaxed USi₂: space group I4_1/amd, 6 atoms in the primitive cell, 18.36 Å³ per atom, 8.87 g/cm³", "Neighbours: U has 12 Si (8 at 3.01 and 4 at 3.10 Å). Si has 3 Si (2 at 2.31 and 1 at 2.35 Å) and 6 U (4 at 3.01 and 2 at 3.10 Å). The shortest U–U distance is 3.92 Å.", "Formation energy: −0.417 eV per atom, from α-U (space group Cmcm) and Si (space group Fd-3m).", "Magnetism: undecided, since an order that lay near or below parallel spins in rougher runs has no final run on this structure. The results here are for the lowest that has one, which is ferromagnetic, with a net moment of 2.39 μB per formula unit (μ₀M = 0.506 T). The moments within atomic spheres, whose radii are about 0.4 of each atom's shortest bond and so grow with it, are U 2.09 μB.", "This is the lowest state found from seven collinear starts. On the structure to which parallel spins first relaxed, rougher runs with fewer k-points give the states these energies in meV per U, by the share of U–U pairs that are opposed: all at 3.91 Å and half at 4.10 Å, −1.5; parallel, 0; half at 3.91 Å and 3/4 at 4.10 Å, +1.4; half at 3.91 Å and 1/4 at 4.10 Å, +1.9. With each relaxed and with the full k-points, the best other state lies 8.5 meV per U higher. The list leaves out further states, from +9.4 up.", "Parallel spins gain 28 meV per U by a distortion that changes the crystal's symmetry, to which an opposed order led. Much of that gain may come from another filling of the f orbitals, and not from the atoms' moves.", "That distortion strains the crystal by up to 1.0%, which is averaged out in the structure above.", "Another order, which lay 1.4 meV per U above parallel spins in the rougher runs, has no final run on this state's structure. So their lead may be smaller, and none is counted.", "Band gap (r²SCAN+D3): none, so it is a metal. The density of states at the Fermi level, averaged over about 0.1 eV, is 0.71 per eV per atom. Its spin polarisation is 16%, in favour of the majority spin. Spin–orbit coupling, which is left out, splits the 5f bands of uranium, and DFT can miss strong correlation in them, so the real states at the Fermi level may be quite different."], "on_the_method": {"caveats": ["Another order, which lay 1.4 meV per U above parallel spins in the rougher runs, has no final run on this state's structure. So their lead may be smaller, and none is counted."]}}, "run_times": {"this_calculation": ["r²SCAN+D3 single point, 8 runs (6 atoms): from 5 s (400 k-points, light settings) to 71 s (800 k-points, spin-polarised) on 4 vCPUs, summing to 3.3 min.", "r²SCAN+D3 single point, 10 runs (spin-polarised): from 22 s (12 atoms, 196 k-points, light settings) to 2.0 min (12 atoms, 288 k-points, light settings) on 16 vCPUs (AMD EPYC), summing to 11 min.", "r²SCAN+D3 relaxation, 7 runs (spin-polarised): from 20 s (6 atoms, 800 k-points, 4 steps) to 12 min (12 atoms, 180 k-points, 12 steps) on 16 vCPUs (AMD EPYC), summing to 24 min.", "r²SCAN+D3 relaxation, with its SCF unconverged, 2 runs (12 atoms, spin-polarised): 33 s (200 k-points) and 81 s (180 k-points) on 16 vCPUs (AMD EPYC).", "r²SCAN+D3 single point with band energies (6 atoms, 810 k-points, bands at 524 k-points, spin-polarised): 2.2 min on 16 vCPUs (AMD EPYC).", "s-dftd3, D3 dispersion energies at several volumes (6 atoms): 1 s on 4 vCPUs (AMD EPYC).", "Together these used 11 vCPU-hours."]}}